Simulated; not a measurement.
{"formula": "Sr2AlTiS5", "space_group": "Cmc2_1", "property": "orbital make-up of the electronic states", "method": {"name": "r²SCAN, with Löwdin's projections of the states", "program": "our DFT code", "known_error": "In our tests on 61 crystals, our DFT code and VASP agreed within 0.05 eV on a centre and 1 point on a share nine times in ten, but another choice of orbitals often changes a share by 10 to 60% of itself, and typically moves a centre by 0.1 eV, or by 0.3 for an early metal's d and 0.7 for a metal's p."}, "notes": ["Our DFT code projects the states on free atoms' orbitals, made orthogonal by Löwdin's method, and our own script averages over energy, so counts and shares are approximate.", "A shell's centre is the mean energy of the middle 80% of its filled states, over all its element's atoms, and its marks are the means around their 10% and 90% points. Its count includes its share of the bonds, so a formally empty shell has one too.", "Energies are from the valence-band top, and states are counted down to −17 eV. A shell may have gaps between its marks, so its centre is a mean and needn't be a level. Weight in a distant band can pull a mark far out, and the centre too.", "The shares of the highest filled and the lowest empty state are means over any states that are degenerate with them. Those within 0.3 eV can differ, since a flatter band nearby can outweigh that state.", "The rest of the states lies in shells that aren't named, such as most elements' outer s, or in no orbital, as between the atoms. Most metals' empty p shells aren't projected on, so their neighbours' counts and shares take in part of that weight.", "The empty d shell of Sr is projected on for the shares, and not for the counts.", "The d shell of Sr is wide enough to take in part of the neighbours' states, so its weight in the filled states can be too high.", "The remaining notes are on the crystal's structure and ground state.", "r²SCAN can choose the wrong magnetic order, or give one to a crystal that really has none."], "caution": "The crystal's structure or ground state is in some doubt; see the notes after the results.", "structure": {"cell": {"a": 3.864, "b": 17.115, "c": 12.154}, "sites": [["Sr", "4a", 0, 0.1187, 0], ["Sr", "4a", 0, 0.1325, 0.3742], ["Al", "4a", 0, 0.4366, 0.249], ["Ti", "4a", 0, 0.2134, 0.6607], ["S", "4a", 0, 0.0535, 0.6474], ["S", "4a", 0, 0.2923, 0.0311], ["S", "4a", 0, 0.3104, 0.3056], ["S", "4a", 0, 0.35, 0.6819], ["S", "4a", 0, 0.5003, 0.4059]], "relaxed_in": "r²SCAN", "starting_structure": "a calculated one from the Alexandria database"}, "values": {"filled_shells": {"Al 3p": {"electrons_per_atom": 1.6, "centre_eV": null, "lower_mark_eV": null, "upper_mark_eV": -3.7}, "Ti 3d": {"electrons_per_atom": 2.6, "centre_eV": -2.48, "lower_mark_eV": -6.8, "upper_mark_eV": 0.0}, "S 3p": {"electrons_per_atom": 5.0, "centre_eV": -3.47, "lower_mark_eV": -5.3, "upper_mark_eV": -2.2}}, "shares_within_0.3_eV_of_the_valence_band_top_percent": {"Ti 3d": 87, "S 3p": 9, "Sr 4d": 2, "the rest": 2}, "shares_within_0.3_eV_of_the_conduction_band_bottom_percent": {"Ti 3d": 81, "S 3p": 11, "Sr 4d": 4, "the rest": 4}, "shares_of_the_highest_filled_state_percent": {"Ti 3d": 91, "S 3p": 7, "Sr 4d": 1, "the rest": 2}, "shares_of_the_lowest_empty_state_percent": {"Ti 3d": 81, "S 3p": 10, "Sr 4d": 5, "the rest": 4}}, "ground_state": {"method": "r²SCAN", "program": "our DFT code", "energy_above_hull_meV_per_atom": 40, "magnetic_order": "antiferromagnetic"}, "notes_on_the_results": {"notes": ["Part of Al 3p lies far down, among the s bands, which pull its lower mark down to −13.9 eV, and can pull its centre too, which comes out at −8.05 eV, so neither is given as a value.", "The remaining notes are on the crystal's structure and ground state.", "Without a U, the gap in r²SCAN of a compound with moments on an open d shell can be several times too narrow."]}, "run_times": {"this_property": ["Our DFT code, r²SCAN single point with density of states, 2 runs (18 atoms, 192 k-points, 1,125-point k-mesh for the density of states, spin-polarised): 5.9 to 6.4 min each on 16 vCPUs (AMD EPYC).", "Of these, the runs added for the analysis of the shells (methods run: r²SCAN) used 1.7 vCPU-hours.", "Of these, the runs added for the analysis of the band edges (methods run: r²SCAN) used 95 vCPU-minutes.", "A calculation may also rest on runs that weren't added for it."]}}